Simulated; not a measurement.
{"formula": "Mg4IrAu3", "space_group": "P4/mmm", "property": "electric field gradients and quadrupole couplings", "method": {"name": "r²SCAN", "program": "dft", "known_error": "These runs use's own PAW data, which differ from the ground state's."}, "notes": ["The gradients are for atoms at rest. Vzz is the tensor's principal value of largest size. A coupling is the size of eQVzz/h, for the isotope's tabulated quadrupole moment Q (Stone, IAEA, INDC(NDS)-0833, 2021). A site's number counts its element's sites in the structure's order.", "Spin–orbit coupling is left out, which can move the gradients at and beside Ir and Au. In our tests it moved some heavy elements' by next to nothing, and Bi's in Bi₂Se₃ by over half."], "caution": "Some of these results are doubtful; see the notes after them.", "structure": {"cell": {"a": 3.209, "c": 12.993}, "sites": [["Mg", "2g", 0, 0, 0.1112], ["Mg", "2g", 0, 0, 0.37], ["Ir", "1c", 0.5, 0.5, 0], ["Au", "1d", 0.5, 0.5, 0.5], ["Au", "2h", 0.5, 0.5, 0.2401]], "relaxed_in": "r²SCAN", "starting_structure": "a calculated one from the Alexandria database"}, "values": {"sites": {"Mg1": {"Vzz_1e21_V_per_m2": 0.42, "asymmetry": 0.0, "isotope": "25Mg", "quadrupole_coupling_size_MHz": 2.01, "highest_NQR_line_MHz": 0.603}, "Mg2": {"Vzz_1e21_V_per_m2": -0.06, "asymmetry": 0.0, "isotope": "25Mg", "quadrupole_coupling_size_MHz": 0.271, "highest_NQR_line_MHz": 0.081}, "Ir": {"Vzz_1e21_V_per_m2": 9.08, "asymmetry": 0.0, "isotope": "191Ir", "quadrupole_coupling_size_MHz": 179, "highest_NQR_line_MHz": 89.6}, "Au1": {"Vzz_1e21_V_per_m2": 4.12, "asymmetry": 0.0, "Vzz_axis": "along c", "isotope": "197Au", "quadrupole_coupling_size_MHz": 54.4, "highest_NQR_line_MHz": 27.2}, "Au2": {"Vzz_1e21_V_per_m2": -9.43, "asymmetry": 0.0, "Vzz_axis": "along c (towards a neighbouring Ir)", "isotope": "197Au", "quadrupole_coupling_size_MHz": 125, "highest_NQR_line_MHz": 62.4}}}, "ground_state": {"method": "r²SCAN", "program": "dft", "energy_above_hull_meV_per_atom": 6, "magnetic_order": "none"}, "notes_on_the_results": {"notes": ["By Löwdin's projections in the DFT code, Au1's d orbitals hold 9.83 electrons, and dxy + dx²−y² − (dxz + dyz)/2 − dz² is −0.01, with z along the axis of Vzz; Au2's d orbitals hold 9.83 electrons, and dxy + dx²−y² − (dxz + dyz)/2 − dz² is +0.01, with z along the axis of Vzz. These counts move charge from anions to cations, so they compare only between sites with like neighbours, and to about 0.03 electron. A positive imbalance makes Vzz more positive, but uneven p orbitals, which aren't counted, often outweigh it.", "The gradient at Au1 and Au2 is less sure than the known error says. Those of linear gold(I) were 11 to 38% too small, and those of square-planar gold(III) up to 1.9 mm/s off, most of all where the measured one is near zero.", "The gradient at Ir is less sure than the known error says.", "At Mg1, Mg2 and Ir, a coarser mesh of k-points may change the gradient by up to a quarter, or by 0.04 × 10²¹ V/m² where it is small."]}, "run_times": {"this_property": ["r²SCAN single point with electric field gradients (8 atoms, 2,888 k-points): 82 s on 4 vCPUs (Intel Xeon).", "r²SCAN single point with electric field gradients on a coarser k-mesh as a check (8 atoms, 1,452 k-points): 39 s on 4 vCPUs (Intel Xeon).", "r²SCAN single point (8 atoms, 676 k-points): 21 s on 4 vCPUs (AMD EPYC).", "Together these used 9.5 vCPU-minutes."]}}